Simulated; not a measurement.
{"material": "amorphous Ge₄₄Ag₂₁Te₃₅", "family": "infrared chalcogenide glasses", "design": {"base": "Ge", "second": "Te", "second_percent": 35, "third": "Ag", "third_percent": 21, "fourth": null, "fourth_percent": 0}, "nominal_atomic_percent": {"Ag": 21.0, "Ge": 44.0, "Te": 35.0}, "method": "One cell of this glass, which learned potentials quenched from the melt and DFT then relaxed. One cell's values scatter about the glass's. The melts were cooled under a load, which was chosen to bring six trial glasses near their measured densities. So fast a quench leaves more disorder than a real glass has, and the composition may really crystallise or unmix. VASP then calculated the cells in r²SCAN+rVV10 at one k-point, without spin. A cell counts as relaxed if no force is over 0.15 eV/Å. A learned potential proposes how the ions follow a strain or a field, and directions in which it slides are pinned. That can leave one cell's modulus a fifth too high. The moduli are Voigt's averages, an upper bound. Neighbours are counted within 0.4 Å of the sum of their covalent radii but not across four-membered rings, and their means are over the atoms. The mean bond length averages each kind of bond's median. The formation energy is from the elements' crystals and molecules, whose runs had their own cutoff and k-meshes, with no correction. The electrons' responses are plain r²SCAN's. The spectrum is of independent electrons on a finer mesh, with the empty bands raised by HSE06's shift. Tauc's line is fitted where α is 100,000 to 400,000 per cm. The index is at 1550 nm, from that spectrum alone. The index leaves out the defects' absorption, below the Tauc gap or under 0.25 eV in r²SCAN. A nearly gapless cell's index can be a fifth from the others'.", "check_against_measurements": {"summary": "Against measurements on chalcogenide films and glasses, this method's mean error, and its root-mean-square error in a change, were: density 3% low and 4% (32 cases, and 1 with no value); Young's modulus 14% low and 20% (32 cases); index 7% high and 11% (18 cases); dielectric constant κ 4% high and 24% (8 cases, and 2 with no value); Tauc gap 22% low and 29% (27 cases). Over amorphous materials of all sorts, they were 1% high and 2% for 50 bond lengths, and 1% high and 13% for 53 coordination numbers. Between like materials the Tauc gap did no better than predicting no change. There were too few cases to judge dielectric constant κ. No formation energy or thermal conductivity was compared.", "properties": {"density": {"bar": "met", "least_change_taken_as_resolved": "10%"}, "Young's modulus": {"bar": "missed, with an error in a change of 20%, against a bar of 13% and 44% for predicting no change", "least_change_taken_as_resolved": "22%"}, "refractive index": {"bar": "missed, with an error in a change of 11%, against a bar of 3.5% and 22% for predicting no change", "least_change_taken_as_resolved": "13%"}, "mean bond length": {"bar": "missed, with an error in a change of 2.7% among films, against a bar of 2% and 22% for predicting no change", "least_change_taken_as_resolved": "4%"}, "mean coordination number": {"bar": "missed, with an error in a change of 13% (15% among films), against a bar of 10% and 69% for predicting no change", "least_change_taken_as_resolved": "17%"}}, "failed": {"Tauc gap, between like materials": "an error in a change of 29%, against a bar of 9% and 24% for predicting no change"}}, "atoms_in_the_cell": {"Ag": 22, "Ge": 45, "Te": 36}, "density_g_per_cm3": 6.224, "youngs_modulus_gpa": 40.816, "mean_coordination": 4.388, "mean_bond_length_angstrom": 2.731, "formation_energy_ev_per_atom": 0.096, "refractive_index": 5.011, "bulk_modulus_gpa": 37.208, "shear_modulus_gpa": 15.494, "hse06_gap_between_levels_at_gamma_ev": 0.3, "failures": ["It gave no response to a field. Its gap in r²SCAN is under 0.25 eV, which is too narrow for a finite field."], "structure_from_the_learned_potential": {"cubic_cell_side_angstrom": 13.866, "positions_angstrom": {"Ag": [[10.136, 12.876, 1.357], [1.333, 10.723, 2.015], [3.102, 6.263, 6.546], [4.146, 7.392, 3.095], [6.115, 3.171, 3.551], [2.335, 11.603, 4.562], [13.594, 12.885, 11.158], [6.453, 13.076, 6.658], [1.552, 9.602, 10.705], [1.932, 0.264, 5.887], [5.106, 10.775, 5.196], [13.858, 1.95, 3.479], [10.544, 12.532, 12.392], [12.123, 13.856, 4.56], [13.178, 8.911, 1.487], [3.77, 12.492, 12.541], [12.771, 11.929, 1.579], [13.184, 4.672, 6.513], [13.515, 1.526, 9.434], [13.414, 11.021, 4.299], [2.927, 6.392, 0.785], [4.342, 10.514, 10.465]], "Ge": [[13.599, 6.856, 13.765], [11.212, 10.238, 5.619], [10.87, 4.266, 5.49], [4.739, 13.833, 0.876], [9.919, 10.21, 2.331], [0.258, 8.595, 8.365], [7.631, 4.26, 7.789], [6.815, 8.963, 5.675], [8.199, 13.705, 12.021], [8.483, 0.788, 7.756], [1.339, 1.441, 13.497], [0.717, 13.272, 3.222], [7.196, 6.731, 4.695], [12.128, 0.702, 1.931], [11.869, 11.677, 7.598], [5.528, 6.148, 1.059], [6.045, 7.181, 12.762], [5.416, 2.158, 11.079], [7.56, 7.007, 2.252], [10.261, 12.061, 4.057], [0.881, 9.75, 6.163], [7.245, 10.438, 13.371], [9.88, 6.342, 1.623], [9.025, 9.57, 6.609], [10.286, 5.408, 13.166], [1.664, 2.707, 8.088], [12.861, 1.969, 13.791], [12.551, 4.43, 13.781], [8.16, 1.672, 3.874], [6.208, 8.261, 7.998], [3.224, 10.255, 6.885], [13.033, 4.7, 11.273], [6.799, 6.125, 9.052], [9.159, 2.79, 9.086], [2.085, 13.389, 1.028], [4.251, 13.249, 5.211], [1.743, 4.686, 11.114], [8.839, 5.519, 6.084], [4.795, 2.269, 13.593], [4.117, 2.271, 8.747], [7.969, 11.403, 7.9], [4.173, 13.841, 7.754], [9.689, 7.352, 7.505], [10.752, 4.46, 3.038], [1.721, 8.165, 2.302]], "Te": [[4.703, 9.435, 12.999], [8.156, 2.596, 11.515], [2.044, 0.994, 11.041], [13.334, 4.541, 2.571], [4.96, 5.404, 4.723], [4.234, 1.165, 3.223], [11.929, 7.113, 11.684], [3.659, 8.176, 8.489], [6.67, 3.787, 0.818], [2.641, 3.539, 0.517], [11.122, 8.039, 3.233], [7.548, 13.744, 0.701], [2.621, 11.936, 8.836], [7.338, 9.693, 2.204], [8.458, 8.095, 12.729], [11.719, 3.721, 9.037], [9.927, 12.744, 9.097], [7.062, 9.926, 9.839], [9.876, 2.265, 1.819], [10.112, 1.677, 5.71], [13.323, 13.764, 7.117], [11.068, 10.25, 13.782], [12.68, 10.446, 9.787], [1.184, 7.488, 4.82], [11.692, 1.034, 11.679], [1.307, 5.314, 8.54], [3.934, 10.093, 2.623], [9.222, 6.464, 9.891], [7.698, 12.884, 4.147], [1.239, 11.435, 13.095], [5.791, 13.345, 10.863], [5.914, 2.614, 6.738], [5.151, 5.501, 10.933], [1.878, 7.186, 12.168], [1.579, 3.17, 5.464], [12.187, 7.423, 6.871]]}}, "structure_relaxed_by_dft": {"cubic_cell_side_angstrom": 13.977, "positions_angstrom": {"Ag": [[10.133, 12.949, 1.259], [1.326, 10.844, 2.081], [3.447, 5.883, 7.037], [4.042, 7.519, 3.137], [6.041, 3.185, 3.608], [2.273, 11.827, 4.585], [13.967, 12.853, 10.748], [6.629, 13.165, 6.776], [1.509, 10.254, 10.849], [1.765, 0.674, 5.023], [5.233, 11.079, 5.244], [0.01, 2.189, 3.226], [12.326, 12.43, 13.149], [12.521, 0.241, 4.695], [13.118, 9.084, 1.797], [3.563, 12.556, 12.347], [12.64, 11.952, 2.008], [13.333, 4.777, 6.473], [13.472, 1.506, 9.375], [13.535, 10.661, 4.3], [2.65, 6.308, 0.817], [4.318, 10.437, 10.492]], "Ge": [[0.043, 7.133, 0.297], [11.234, 10.624, 5.485], [11.046, 4.176, 5.482], [4.512, 13.654, 0.979], [9.899, 10.197, 2.537], [0.396, 8.522, 8.283], [7.872, 4.341, 7.888], [6.884, 9.122, 5.65], [8.618, 13.947, 11.776], [8.666, 0.789, 7.904], [1.093, 1.651, 13.483], [0.654, 13.363, 3.047], [7.185, 6.788, 4.756], [12.183, 0.596, 2.001], [12.083, 11.804, 7.54], [5.286, 6.277, 1.124], [5.806, 7.317, 12.892], [5.367, 2.228, 11.321], [7.412, 7.014, 2.297], [10.21, 12.354, 3.974], [1.116, 9.81, 6.148], [7.364, 10.545, 13.458], [9.707, 6.241, 1.659], [9.195, 9.609, 6.46], [9.931, 5.564, 13.228], [1.759, 2.648, 8.049], [12.644, 1.673, 13.78], [11.914, 3.957, 13.649], [8.083, 1.626, 4.12], [6.419, 8.396, 8.062], [3.425, 10.366, 6.9], [13.122, 4.761, 11.623], [7.137, 6.298, 9.158], [9.328, 2.824, 9.281], [1.926, 13.803, 0.925], [4.07, 13.444, 5.75], [1.724, 5.046, 11.382], [8.955, 5.49, 6.003], [4.761, 2.158, 13.887], [4.24, 2.284, 8.889], [8.218, 11.423, 7.893], [4.872, 13.832, 8.531], [9.953, 7.378, 7.269], [10.667, 4.307, 2.985], [1.625, 8.277, 2.28]], "Te": [[4.7, 9.763, 13.154], [8.144, 2.704, 11.688], [1.867, 1.071, 11.064], [13.154, 4.602, 1.989], [4.946, 5.45, 4.81], [4.447, 0.901, 3.474], [11.989, 7.094, 12.297], [3.873, 8.211, 8.519], [6.508, 3.909, 0.94], [2.554, 3.501, 0.683], [10.972, 7.847, 3.325], [7.62, 13.419, 0.305], [2.816, 12.115, 8.826], [7.292, 9.729, 2.178], [8.277, 7.945, 12.742], [11.876, 3.844, 9.315], [10.142, 12.8, 9.086], [7.121, 10.18, 9.924], [9.755, 1.972, 1.94], [10.253, 1.56, 5.793], [13.747, 13.762, 7.152], [11.121, 10.189, 0.137], [12.856, 10.387, 9.67], [1.631, 7.522, 4.862], [11.678, 0.582, 11.613], [1.356, 5.227, 8.684], [3.996, 10.401, 2.723], [9.616, 6.976, 9.784], [7.519, 12.923, 4.148], [1.128, 11.689, 13.384], [5.815, 13.523, 11.111], [6.023, 2.772, 6.898], [5.294, 5.631, 10.907], [1.782, 7.7, 12.204], [1.529, 3.432, 5.327], [12.464, 7.447, 6.592]]}}, "run_times": ["melt and quench on the learned potential PET-MAD-S 1.6 (with VASP's single points, to correct its pressure), 6 runs (97 to 103 atoms): 5,592 to 7,290 s each on 4 vCPUs (AMD EPYC).", "r²SCAN+rVV10 relaxation in VASP, 6 runs (97 to 103 atoms): 644 to 1,365 s each on 16 vCPUs (AMD EPYC, Intel Xeon).", "a step, with no result, 4 runs: 88 to 173 s each on 16 vCPUs (AMD EPYC).", "r²SCAN+rVV10 elastic constants in VASP, 6 runs (97 to 103 atoms): 708 to 1,649 s each on 16 vCPUs (AMD EPYC, Intel Xeon).", "HSE06 levels in VASP, 4 runs (97 to 103 atoms): 208 to 447 s each on 16 vCPUs (AMD EPYC).", "r²SCAN optical spectrum in VASP, 4 runs (97 to 103 atoms): 455 to 873 s each on 16 vCPUs (AMD EPYC, Intel Xeon)."]}